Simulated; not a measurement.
{"defect": "a dangling bond on Si, backed by three O", "passivant": "OH", "place": "4.3 Å into the amorphous SiO₂ from interface 2, Si(110) under SiO₂", "stack": "SiO₂ on Si(110)", "series": ["one dangling bond's passivants (at H127, a dangling bond on Si, backed by three O) in a stack of SiO₂ on Si(110), by the passivant", "OH on the dangling bonds in a stack of SiO₂ on Si(110)", "OH, at the dangling bond that H127 leaves in a stack of SiO₂ on Si(110), and in stacks of the same bonding, by the channel's share of Ge"], "model": "The clean cell has 231 atoms and is 10.9 × 11.5 Å in the plane. It repeats 19 Å of Si and 12 Å of amorphous SiO₂, with no vacuum. In the plane the Si has r²SCAN's lattice constant (a = 5.444 Å). The film is one small, fully bonded network of about 2.3 g/cm³, which stands in for the glass. The channel's atoms with one, two and three bonds to O number 10, 1 and 0 at interface 1, and 10, 0 and 0 at interface 2. The cell is one of 48 networks that were annealed by switching bonds under a model of springs, with six H atoms on chosen sorts of site. The learned potential PET-MAD relaxed the lowest, and r²SCAN chose among eight for a low energy, a clean gap, a small field in the channel and a usual density. The cell was aged until 47 anneals and pushes with PET-MAD proposed nothing that r²SCAN put 0.01 eV lower. r²SCAN then relaxed its atoms and its period. A real interface has many local structures, and this is only one.", "method": "Plane-wave PAW DFT in our DFT code, with waves that fade out about a cutoff of 510 eV and end at 561, the one k-point (¼, ¼, ¼) and 0.01 eV of Gaussian smearing. The meta-GGA r²SCAN and the screened hybrid HSE06 each relaxed all the atoms, at a fixed lattice. The learned potential PET-MAD, which knows no charge, relaxed 22 starts of the bare defect and 50 with the passivant, and proposed their forms. Rough neutral single points, and then the relaxed states' orbitals, suggested which charges could be stable with the Fermi level between about -1.6 and 2.7 eV on HSE06's scale below. No charge past ±4 was tried, nor past ±2 in a cell that differs from the clean one only by an O atom or an added H. r²SCAN relaxed the likeliest forms, and any that were built by rule, with the charge +1, 0 or −1 when bare and 0 with the passivant. In each charge that the passivated one held, it also relaxed any new form among the lowest two that another learned potential found from those forms and 32 or more distortions. For the passivated defect that search had two rounds, whose starts and forms are counted together, repeats included. The second had more and other distortions, and handed up to twice as many forms to r²SCAN. HSE06 relaxed the lowest of them, and further starts. Each charge's lowest state was then solved again with a free spin and a search for lower electronic states. A charge counts only if it stays at the defect, and its periodic images are removed by this study's own solution of Komsa and Pasquarello's model for layered dielectrics. The single points are only of the charges that HSE06 holds. So small a cell can't show a shallow level. A layer's band edges are calculated apart, in the same functional on a k-mesh, and lined up by the potential at its inner atoms. They are the bulk material's, and lack a thin layer's confinement, though a monolayer's are those of the lone sheet. A crystal's have r²SCAN's shift from spin–orbit coupling, which nothing else has, and a glass's lie in the tails of its bands. No energy has vibrations or temperature.", "known_errors": "Against 10 measured activation energies of H₂'s reaction with dangling bonds and of the H's loss, with zero-point terms, HSE06 was 0.35 eV off on average (16% of their size). That missed our marks, but beat predicting no change between like cases. The others' mean misses were: HISS 0.36 eV (17%), r²SCAN 0.39 eV (18%). At the Si and Ge of a channel, its barriers counted from H₂ in the gas were on average 0.33 eV too low (21%), and its energies to free an H atom 0.48 eV too high (18%). Some of the measured barriers count from H₂ dissolved in the oxide, which could move that first error by 0.1 eV (6%) either way. Those are all in Si, SiGe, SiC or SiO₂, and no other material's, passivant's or step's energy was checked. r²SCAN's anharmonic X–H stretches were on average 2.6% from 12 measured ones, some of them on free surfaces. That failed our check, as it did no better between like cases than predicting no change. Against 10 measured levels of dangling bonds at Si and SiC under SiO₂, HSE06 was 0.58 eV off on average (28% of the gap). That failed our check, as it did no better between like cases than predicting no change. On Si its +1/0 levels were on average 0.31 eV too low (28%), and its 0/−1 levels 0.13 eV too high (12%). On SiC those of a C adatom over a second-layer C, which may not be the measured centre, were 2.01 eV too high (62%). Against 46 measured levels of main-group defects in bulk crystals, placed in the middle of such stacks' channels, HSE06 gave a value for 43, and was 0.13 eV off on average (7% of the gap). That missed our marks, but beat predicting no change between like cases. Against 24 measured levels of transition metals placed likewise, HSE06 was 0.18 eV off on average (13% of the gap). That passed our check. Against 9 measured levels in insulators, which are less surely assigned, HSE06 gave a value for 7, and was 0.54 eV off on average (8% of the insulator's calculated gap), mostly too low. That missed our marks, but beat predicting no change between like cases. Against 36 measured valence offsets at insulators, HSE06 was 0.73 eV off on average (36% of their size), mostly too low. That missed our marks, but beat predicting no change between like cases. HSE06's isotropic hyperfine couplings were a median of 22% from 9 measured ones. That missed our marks, but beat predicting no change between like cases. This stack's HSE06 barrier for holes from Si into amorphous SiO₂, as a mean over its interfaces, is 0.91 eV (20%) under the median of 4 laboratories' measurements. This stack's HSE06 barrier for electrons from the valence edge of Si into amorphous SiO₂, as a mean over its interfaces, is 0.33 eV (8%) under the median of 2 laboratories' measurements. A 4×4 k-mesh moved r²SCAN's formation energies of seven defects by up to 0.03 eV (about 1%) in a stack on Si that is 12 Å wide, and a Si vacancy's by 0.18 eV (about 5%) in one of 11 Å. The search for forms had one round unless the method says two, and it can miss a lower one, above all in a glass. After one round, a harder search put some charge over 0.1 eV lower in r²SCAN in 18 of 70 random defects, by 0.55 eV on average (19% of those formation energies) and up to 1.3. After two, a third round did so in 8 of 50 others, by 0.47 eV on average (23% of those formation energies) and up to 1.0. A state with fewer than two unpaired electrons had our DFT code's light search for lower electronic states, and its standard one lowered none of 180 such states. In 139 defects, VASP's r²SCAN levels on the same structures differed by 0.02 eV on average (0.8% of the first layer's HSE06 gap). In 73 cases drawn at random, a wider search from another seed found a passivated form over 0.1 eV lower in r²SCAN for 21, by up to 3.44 eV (74% of its binding energy). In 69 cases, VASP's r²SCAN binding energy on the same structures differed by 0.03 eV on average (0.5%).", "notes": ["The stack was built round an H atom at this site, so a larger passivant may have less room than one that was there as the insulator grew.", "In each charge the search preferred forms in which the passivant stays as a cap on that atom. One with other bonds can be lower.", "Bare: The defect may have further levels in its own layer's wider gap, since a charge whose orbital lies in the bands of Si can't be kept on it here.", "Bare: At a level outside the gap of Si, one of the two charges would in time give its carrier to those bands. It stays at the defect here, since this thin cell's gap is wider or its own atoms hold it.", "With the passivant: No other charge was run, as no form had an orbital at the defect that could take one in that range. This cell can't show a shallow level.", "With the passivant: The defect may have further levels in its own layer's wider gap, since a charge whose orbital lies in the bands of Si can't be kept on it here.", "Bare: In a separate study of the same states, a cell of twice the area moved HSE06's level +1/0 by -0.12 eV (10% of the gap). So the levels aren't converged to better than that."], "conventions": "Edges, levels and orbitals count from each functional's own valence edge of Si, where that layer comes nearest to the bare defect. A built-in field makes that edge vary with depth, which moves any energy that changes the charge. A binding energy is what it takes to remove the passivant, and a reaction energy is negative where passivation gives energy off. An energy at an edge or at mid-gap has the Fermi level there in Si, and each defect in its lowest held charge. Atoms keep their numbers in the clean stack, added ones follow those, and z runs across the layers. Each near atom is at its periodic image nearest the defect, so a bond may cross the cell's edge. An IAO charge is an atom's charge in our DFT code's intrinsic atomic orbitals.", "band_edges_eV": {"HSE06": {"Si": {"valence": 0.0, "conduction": 1.13}, "amorphous SiO₂": {"valence": -3.59, "conduction": 3.88}}, "HISS": {"Si": {"valence": 0.0, "conduction": 1.41}, "amorphous SiO₂": {"valence": -4.09, "conduction": 4.46}}, "TASK": {"Si": {"valence": 0.0, "conduction": 1.0}, "amorphous SiO₂": {"valence": -3.37, "conduction": 5.13}}, "r²SCAN": {"Si": {"valence": 0.0, "conduction": 0.76}, "amorphous SiO₂": {"valence": -3.01, "conduction": 3.35}}, "G₀W₀ from HSE06, in the bulk crystal, on HSE06's scale, with no like correction to the defect's levels": {"known_error": "G₀W₀'s edges aren't shown to be better than the hybrids'. It has no vertex terms or vibrations, its gap of Si is 1.41 eV, or 26% over the 1.12 measured at room temperature, and a start from r²SCAN made seven crystals' gaps 6 to 15% narrower.", "Si": {"valence": -0.55, "conduction": 0.86}}}, "binding_energy_eV": {"against a free OH radical": {"with both in charge 0": {"HSE06": 5.94, "HISS": 6.08, "r²SCAN": 6.02}, "at the valence edge": {"HSE06": 5.09, "HISS": 5.0, "r²SCAN": 5.48}, "at mid-gap": {"HSE06": 5.66, "HISS": 5.7, "r²SCAN": 5.86}, "at the conduction edge": {"HSE06": 5.94, "HISS": 6.08, "r²SCAN": 6.02}}}, "reaction_energy_at_mid-gap_eV": {"exchanging atoms with O₂ molecules and H₂ molecules": {"HSE06": -5.27, "HISS": -5.47, "r²SCAN": -5.41}, "from H₂O, giving off 1/2 H₂": {"HSE06": -2.65, "HISS": -2.72, "r²SCAN": -2.92}}, "effect on the gap of Si": {"bare, it has a deep level in the gap; with the passivant, it is neutral across the gap": ["HSE06", "HISS", "r²SCAN"]}, "lowest_held_charges_as_the_Fermi_level_rises_through_that_gap": {"bare": {"HSE06": ["+1", "0"], "HISS": ["+1", "0"], "TASK": ["0"], "r²SCAN": ["+1", "0"]}, "passivated": {"HSE06": ["0"], "HISS": ["0"], "r²SCAN": ["0"]}}, "charge_transition_levels_eV": {"bare": {"0/−1": {"HSE06": 2.01, "HISS": 2.4, "TASK": 2.06}}, "passivated": "No deep level was found."}, "agreement_of_the_functionals": {"spread_of_the_binding_energy_at_mid-gap": "0.20 eV, or 4% of HSE06's binding energy", "all_give_the_reaction_with_the_elements_one_sign": true, "all_give_one_effect_on_the_gap": true}, "bare_at_mid-gap_in_HSE06": [{"charge": "+1", "net_spin_moment_mu_B": 0, "atoms": [{"atom": "Si126", "bonds_angstrom": {"O208": 1.567, "O204": 1.585, "O172": 1.592, "O168": 1.815}, "bond_angles_degrees": [102.0, 105.3, 109.4, 112.0, 113.8, 114.4], "iao_charge": 1.84, "iao_charge_in_the_clean_stack": 1.58}], "new_bonds_angstrom": {"Si126–O168": 1.81}, "largest_move_of_a_host_atom_angstrom": {"within 5 Å": 1.83, "beyond": 0.72}, "included_correction_for_periodic_images_eV": 0.11}], "passivated_in_HSE06": [{"charge": "0", "net_spin_moment_mu_B": 0, "atoms": [{"atom": "O232", "bonds_angstrom": {"H233": 0.966, "Si126": 1.601}, "bond_angles_degrees": [119.9], "iao_charge": -0.86}, {"atom": "H233", "bonds_angstrom": {"O232": 0.966}, "iao_charge": 0.4}, {"atom": "Si126", "bonds_angstrom": {"O208": 1.593, "O232": 1.601, "O172": 1.614, "O204": 1.627}, "bond_angles_degrees": [106.9, 107.2, 109.5, 109.7, 111.5, 111.8], "iao_charge": 1.84, "iao_charge_in_the_clean_stack": 1.58}], "new_bonds_angstrom": {"Si126–O232": 1.6, "O232–H233": 0.97}, "largest_move_of_a_host_atom_angstrom": {"within 5 Å": 0.05, "beyond": 0.04}, "included_correction_for_periodic_images_eV": 0.0, "near_atoms_angstrom": {"O232": [-0.22, 0.26, -0.32], "H233": [0.29, 0.98, 0.09], "Si126": [-0.07, -1.24, 0.23], "O172": [0.66, -1.26, 1.67], "O204": [0.75, -2.18, -0.81], "O208": [-1.51, -1.89, 0.41], "O164": [1.27, 2.24, 0.9], "O194": [0.14, -1.0, -3.03], "Si139": [0.38, -2.42, -2.36], "O218": [-0.91, 2.3, 2.35], "Si143": [2.09, -1.33, 2.35], "O212": [3.03, -0.11, 1.83], "O206": [-1.53, 2.73, -1.73], "Si145": [0.61, 2.82, 2.28], "O190": [2.15, 0.69, -2.97], "Si132": [0.82, 0.25, -3.76], "Si149": [2.61, 2.88, 0.21], "O201": [3.23, 1.97, -0.97], "Si147": [-2.77, -2.85, 0.52], "O180": [-0.27, 1.43, -3.76], "O210": [-1.02, -3.23, -2.5]}}], "hydrogen's_vibrations_in_r²SCAN": {"charge": "0", "stretches_with_only_that_bond's_atoms_moving_per_cm": [{"bond": "O232–H233", "length_angstrom": 0.968, "with_H": {"harmonic": 3627, "anharmonic_fundamental": 3384}, "with_D": {"harmonic": 2640, "anharmonic_fundamental": 2512}}]}, "run_times": ["r²SCAN relaxation in our DFT code, 11 runs (230 to 232 atoms): 48 to 317 s each on 16 vCPUs (AMD EPYC, Intel Xeon 6975P-C).", "search of the defect's forms with the learned potential PET-MAD, 3 runs (230 to 232 atoms): 220 to 359 s each on 16 vCPUs (AMD EPYC, Intel Xeon).", "r²SCAN single point with a search for lower states in our DFT code, 6 runs (230 to 232 atoms): 91 to 881 s each on 16 vCPUs (AMD EPYC).", "r²SCAN rough single points on the proposed forms in our DFT code, 5 runs (230 to 232 atoms): 18 to 135 s each on 16 vCPUs (AMD EPYC, Intel Xeon Platinum 8259CL).", "HSE06 relaxation in our DFT code, 2 runs (231 to 232 atoms): 241 to 699 s each on 16 vCPUs (AMD EPYC, Intel Xeon).", "HSE06 single point with a search for lower states in our DFT code (231 atoms): 36 s on one H100.", "HSE06 relaxation in our DFT code, 2 runs (230 atoms): 18 to 32 s each on one H200.", "HSE06 relaxation in our DFT code (230 atoms): 23 s on one H100.", "HSE06 single point with a search for lower states in our DFT code, 3 runs (230 atoms): 27 to 85 s each on one H200.", "HISS single point with a search for lower states in our DFT code, 3 runs (230 atoms): 47 to 67 s each on one H200.", "HISS single point with a search for lower states in our DFT code (231 atoms): 59 s on one H100.", "TASK single point with a search for lower states in our DFT code, 4 runs (230 to 231 atoms): 84 to 429 s each on 16 vCPUs (AMD EPYC).", "relaxations with a learned potential, and not DFT, 2 runs (232 atoms): 6 to 14 s each on one shared H100.", "HSE06 single point with a search for lower states in our DFT code (232 atoms): 1,302 s on 32 vCPUs (Intel Xeon).", "HISS single point with a search for lower states in our DFT code (232 atoms): 952 s on 32 vCPUs (Intel Xeon).", "r²SCAN displacements of hydrogen in our DFT code (232 atoms): 277 s on 16 vCPUs (Intel Xeon)."]}